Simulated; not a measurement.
{"formula": "RbVOF4", "space_group": "P2_1/c", "property": "electric field gradients and quadrupole couplings", "method": {"name": "r²SCAN", "program": "dft", "known_error": "In our tests on 74 crystals, 83 quadrupole couplings of various elements lay typically 10% from the measured ones, and within 25% four times in five, though small ones can be far off."}, "notes": ["The gradients are for atoms at rest. Vzz is the tensor's principal value of largest size. A coupling is the size of eQVzz/h, for the isotope's tabulated quadrupole moment Q (Stone, IAEA, INDC(NDS)-0833, 2021). A site's number counts its element's sites in the structure's order.", "The remaining notes are on the crystal's structure and ground state.", "In a chromate or an alkali metal's vanadate, the gap in r²SCAN can be too wide, as four were by 15 to 23% in our tests."], "caution": "Some of these results are doubtful; see the notes after them.", "structure": {"cell": {"a": 5.761, "b": 13.725, "c": 5.529, "beta": 94.6}, "sites": [["Rb", "4e", 0.2357, 0.1186, 0.0006], ["V", "4e", 0.2881, 0.6446, 0.9971], ["O", "4e", 0.216, 0.5795, 0.2131], ["F", "4e", 0.0282, 0.7136, 0.9162], ["F", "4e", 0.217, 0.5678, 0.7371], ["F", "4e", 0.4048, 0.7472, 0.6667], ["F", "4e", 0.4107, 0.1123, 0.5206]], "relaxed_in": "r²SCAN", "starting_structure": "a guess, made by putting other elements into another crystal's structure, and relaxing or resizing it with learned potentials"}, "values": {"sites": {"Rb": {"Vzz_1e21_V_per_m2": -1.84, "asymmetry": 0.25, "isotope": "87Rb", "quadrupole_coupling_size_MHz": 5.94, "highest_NQR_line_MHz": 3.0}, "V": {"Vzz_1e21_V_per_m2": 1.37, "asymmetry": 0.94, "Vzz_axis": "at 63° to its shortest bond (to O)", "isotope": "51V", "quadrupole_coupling_size_MHz": 1.73, "highest_NQR_line_MHz": 0.335}, "O": {"Vzz_1e21_V_per_m2": 0.95, "asymmetry": 0.91, "isotope": "17O", "quadrupole_coupling_size_MHz": 0.589, "highest_NQR_line_MHz": 0.158}, "F1": {"Vzz_1e21_V_per_m2": 8.06, "asymmetry": 0.41}, "F2": {"Vzz_1e21_V_per_m2": 8.22, "asymmetry": 0.36}, "F3": {"Vzz_1e21_V_per_m2": 9.07, "asymmetry": 0.12}, "F4": {"Vzz_1e21_V_per_m2": 7.98, "asymmetry": 0.26}}}, "ground_state": {"method": "r²SCAN", "program": "dft", "energy_above_hull_meV_per_atom": 0, "magnetic_order": "none"}, "notes_on_the_results": {"notes": ["By Löwdin's projections, V's d orbitals hold 3.07 electrons, and dxy + dx²−y² − (dxz + dyz)/2 − dz² is +0.08, with z along the axis of Vzz. These counts move charge from anions to cations, so they compare only between sites with like neighbours, and to about 0.03 electron. A positive imbalance makes Vzz more positive, but uneven p orbitals, which aren't counted, often outweigh it.", "Where the asymmetry is near 1, Vzz's sign and axis say little."]}, "run_times": {"this_property": ["r²SCAN single point with electric field gradients (28 atoms, 100 k-points): 34 s on 16 vCPUs (Intel Xeon).", "r²SCAN single point (28 atoms, 100 k-points): 12 s on 16 vCPUs (AMD EPYC).", "Together these used 12 vCPU-minutes."]}}